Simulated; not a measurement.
{"formula": "Sr3Al2SnSi", "space_group": "Imm2", "property": "optical response and colour of a metal", "method": {"name": "r²SCAN", "program": "dft", "known_error": "In our tests on 21 metals, its reflectance near 633 nm missed the measured one by 4 percentage points in the median, but by 19 to 28 in copper, TiN and AuAl₂, and in an earlier test by 38 in VN."}, "notes": ["The spectrum is that of independent particles, without local fields or spin–orbit coupling. The free electrons' damping isn't calculated, but taken as 0.1 eV. The transitions between bands are smeared by 0.1 eV, and their lifetimes, which would smooth peaks and dips, are left out.", "A reflectance is a flat surface's at normal incidence, and the colour is that of its mirror reflection in daylight. They and ε are means over polarisations. The film is free-standing and has that mean ε, and the sunlight is AM1.5G. The sphere is far smaller than the wavelength, and a value for a range is a mean over photon energy.", "The lowest plasmon is taken as the first energy at which ε₁ rises through zero with an ε₂ under 2, or under 5 if that zero is sharp. The strongest peak of energy loss can lie far higher."], "structure": {"cell": {"a": 4.348, "b": 4.925, "c": 19.573}, "sites": [["Sr", "2a", 0, 0, 0], ["Sr", "2a", 0, 0, 0.3679], ["Sr", "2b", 0, 0.5, 0.6783], ["Al", "2b", 0, 0.5, 0.1125], ["Al", "2b", 0, 0.5, 0.2424], ["Sn", "2a", 0, 0, 0.8226], ["Si", "2a", 0, 0, 0.5431]], "relaxed_in": "r²SCAN", "starting_structure": "a calculated one from the Open Quantum Materials Database"}, "values": {"unscreened_plasma_energy_of_free_electrons_eV": 2.3, "least_unscreened_plasma_energy_over_polarisations_eV": 0.82, "polarisation_of_plasmon_and_onset": "along a", "lowest_plasmon_eV": 0.67, "interband_onset_eV": 0.65, "width_of_clear_window_above_plasmon_eV": 0.0, "reflectance_percent": {"450 nm": 44, "550 nm": 45, "633 nm": 41, "650 nm": 41}, "permittivity_at_633_nm": {"ε1": 11, "ε2": 13}, "interband_ε2": {"0.5 eV": 4.2, "0.75 eV": 5.2, "1 eV": 10, "1.25 eV": 9.2, "1.5 eV": 8.2, "2 eV": 14, "3 eV": 14, "5 eV": 5.0}, "colour_CIELAB": {"L*": 72, "a*": -1, "b*": -1, "C*": 2}, "sunlight_absorbed_by_an_opaque_piece_percent": 59, "daylight_through_a_10_nm_film_percent": 27, "width_of_hyperbolic_range_eV": 0.36, "absorption_of_a_small_sphere_in_water_um2_per_um3": {"400 to 700 nm": 12, "700 to 1350 nm": 4.0}, "mean_interband_ε2_from_800_to_2500_nm": 7.7}, "ground_state": {"method": "r²SCAN", "program": "dft", "energy_above_hull_meV_per_atom": 15, "magnetic_order": "none"}, "notes_on_the_results": {"notes": ["The free electrons' plasma energy is 2.30 eV (2.9 along a, 2.6 along b and 0.8 along c). The plasmon is given for light polarised along a, where the crystal conducts best. With the transitions between bands, the lowest plasmon lies at 0.67 eV, where that polarisation's ε₁ rises through zero and ε₂, with the free electrons' part, is 3.9. With such a loss a zero counts only if its width is under a fifth of its energy, and this one's width is 0.12 eV, which depends on the assumed damping. By axis, the lowest plasmons are: 0.67 eV along a, none under 8 eV (a zero at 0.88 eV is too damped) along b and none under 8 eV (a zero at 0.14 eV is too damped) along c.", "Up to 8 eV, the mean ε₂ of the transitions between bands has local peaks of 9.9 at 1.0 eV and 17 at 2.2 eV. For light polarised along a, the ε₂ of the transitions between bands first reaches 1 at 0.65 eV. It is over 1 at the plasmon, so no clear window, in which it would stay under 1, opens there.", "At 633 nm, by axis, ε is 12 + 17i along a, 8.4 + 8.7i along b and 12 + 15i along c. Depending on the polarisation, it reflects 46% along a, 34% along b and 43% along c, a contrast of 12 points.", "Between 0.5 and 5 eV, a small sphere of it in water absorbs with its most prominent peak at 0.63 eV, where its cross-section for each volume is 7.0 μm² per μm³ and ε is −2.5 + 4.2i for the polarisation that absorbs most. By 5 eV that cross-section has risen further, to 106. The sphere's plasmon needs ε₁ near −3.5 and a small ε₂.", "From 0.3 eV, the lowest energy that is looked at, to 0.66 eV the crystal is hyperbolic: ε₁ is negative for one polarisation and positive for another, and in both larger in size than ε₂. The loss matters least at 0.38 eV, where ε is −38 + 15i along a, −27 + 25i along b and 20 + 1.9i along c. Its upper end is set by the negative ε₁, and just beyond it ε is −7.0 + 7.0i along b."]}, "run_times": {"this_property": ["r²SCAN single point with independent-particle optics (7 atoms, 320 k-points, 160-point k-mesh for the optics, 100 bands, k·p interpolation between the k-points): 75 s on 4 vCPUs (AMD EPYC)."]}}